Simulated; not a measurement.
{"formula": "Hg4BeSe5", "space_group": "I-4", "property": "point defect", "of": {"defect": "interstitial Hg"}, "method": {"name": "DD-RSH-CAM supercell at one k-point, with the atoms held where r²SCAN+rVV10 left them after a search in PBEsol, and corrected for its size", "program": "VASP 6.6.1, with our DFT code for the band gap and the permittivities, and pydefect 0.10.1 for the correction"}, "notes": ["Those differ slightly, which adds to the error of any difference between the runs, and can by itself fail a check.", "Charges from +2 to 0 were calculated, in a supercell of 50 atoms whose images lie 11.1 Å apart. There, at one mean-value k-point, away from Γ, VASP relaxed seven defect structures with PBEsol, and then, with r²SCAN+rVV10, the best at each charge that the defect held. A relaxation stops, often at its first step in the second functional, once it is predicted to gain under 4 meV more in the first or 8 meV in the second, and that gain is counted. One that runs out of steps may have up to 50 meV left. The size correction (after Kumagai and Oba) uses a static permittivity of 18.8 to 20.0 by axis, from our DFT code's perturbation theory with r²SCAN. That functional gives this crystal a direct gap of only 0.16 eV, so the permittivity is a rough one, from a coarse k-mesh that avoids the points of high symmetry.", "A shallow level's depth isn't the hybrid's own, since the model takes its mass and permittivity from the study in r²SCAN.", "The remaining notes are on the crystal's structure and ground state.", "With spin–orbit coupling a gap in r²SCAN+rVV10 is usually too narrow, so it needn't be nearer the real one than the gap without."], "caution": "Some of these results are doubtful; see the notes after them.", "values": {"host_band_gap_eV": 0.77, "stable_charges": [2, 1, 0], "further_charges_may_be_stable": true, "transition_levels": [{"charges": "+2/+1", "above_valence_band_eV": 0.77, "below_conduction_band_eV": 0.0, "kind": "shallow donor"}, {"charges": "+1/0", "above_valence_band_eV": 0.77, "below_conduction_band_eV": 0.0, "kind": "shallow donor"}]}, "structure": {"cell": {"a": 9.336, "c": 5.957}, "sites": [["Hg", "8g", 0.1011, 0.2874, 0.4983], ["Be", "2a", 0, 0, 0], ["Se", "2c", 0, 0.5, 0.25], ["Se", "8g", 0.0843, 0.8201, 0.789]], "relaxed_in": "r²SCAN+rVV10", "starting_structure": "a calculated one, made by putting other elements into a structure from the Materials Project or the Crystallography Open Database and relaxing it with the learned potential PET-OMat"}, "ground_state": {"method": "r²SCAN+rVV10", "program": "our DFT code", "energy_above_hull_meV_per_atom": 35, "magnetic_order": "none"}, "notes_on_the_results": {"notes": ["VASP then ran DD-RSH-CAM on three of the defect's structures and on the perfect cell, with the atoms held. Those are the states that were stable in r²SCAN or might become so, and the hybrid hasn't tested any other charge. The valence-band top is the perfect cell's highest level, moved by r²SCAN's step from its k-point to the true top, and the gap of 0.8 eV is DD-RSH-CAM's by our DFT code. Spin–orbit coupling is left out, and may narrow that gap by up to a few tenths of an eV. DD-RSH-CAM's share of exact exchange falls from 100% at short range to 8% at long range, which is the inverse of the crystal's electronic permittivity, and is half way between at 0.4 Å.", "As the Fermi level rises through the gap, the defect's charge goes from +2 to +1, then 0. (+2/+1) is shallow: no deeper state of its electron was found, and a hydrogen-like model with a calculated band mass of 0.061 free-electron masses binds it by under 0.01 eV. (+1/0) is shallow: no deeper state of its electron was found, and a hydrogen-like model with a calculated band mass of 0.061 free-electron masses binds it by under 0.01 eV. No negative state was found to be stable in the gap.", "Counting from the valence-band top, the study from r²SCAN+rVV10's energies, in HSE06's gap of 0.6 eV, has (+2/+1) shallow, under 0.01 eV from the conduction-band bottom by a hydrogen-like model; (+1/0) shallow, under 0.01 eV from the conduction-band bottom by a hydrogen-like model.", "At a charge of +2, it has 4 Se at 2.66 to 2.71 Å, 2 Be at 2.98 Å and 4 Hg at 3.05 to 3.09 Å.", "No run was made at a negative charge, since the search stops where PBEsol shows no level of the defect's own for more electrons, so such a state isn't ruled out.", "Only its likeliest places were calculated, so a lower one may have been missed. With so narrow a gap in r²SCAN the bands are far from parabolic, so the band mass is rough, and so is a shallow level's depth. Only the nearest neighbours are listed, so longer bonds may be left out.", "The remaining notes are on the crystal's structure and ground state.", "In r²SCAN+rVV10, a gap as narrow as this crystal's is often half the real one, or less."], "on_the_method": {"known_error": "This sort of defect wasn't checked systematically, but donors' levels deeper than 0.1 eV were 0.4 eV from measured ones on average, and anion vacancies' 0.2 eV."}}, "run_times": {"this_property": ["Our DFT code, r²SCAN DFPT permittivity and Born charges with their ground state (10 atoms, 160 k-points, 10×10×10 k-mesh for the density and further k-points of its own for the field's response): 3.4 min on 16 vCPUs (AMD EPYC).", "Our DFT code, RPA@r²SCAN dielectric matrix at one q-point with its ground state (10 atoms, 3 k-points, 1,083 empty bands, 150 eV screening cutoff): 26 s on 16 vCPUs (AMD EPYC).", "Our DFT code, DD-RSH-CAM single point (10 atoms, 81 k-points): 2.1 min on 16 vCPUs (Intel Xeon).", "Our DFT code, DD-RSH-CAM's screened stand-in single point with band energies (10 atoms, 81 k-points, bands at 3 k-points): 2.6 min on 16 vCPUs (Intel Xeon).", "Our DFT code, r²SCAN single point, 2 runs (10 atoms): 8 s (32 k-points) and 15 s (160 k-points) on 4 vCPUs (AMD EPYC).", "Our DFT code, r²SCAN single point with band energies (10 atoms, 96 k-points, bands at 91 k-points): 10 s on 16 vCPUs (AMD EPYC).", "Our DFT code, r²SCAN single point with band energies, 2 runs (10 atoms, 96 k-points, bands at 3 k-points): 10 s each on 4 vCPUs (AMD EPYC).", "Our DFT code, HSE06 single point (10 atoms, 81 k-points): 86 s on 16 vCPUs (Intel Xeon).", "Our DFT code, HSE06 single point with band energies (10 atoms, 81 k-points, bands at 3 k-points): 81 s on 16 vCPUs (AMD EPYC).", "Our DFT code, r²SCAN single point with band energies (10 atoms, 81 k-points, bands at 4 k-points): 15 s on 4 vCPUs (Intel Xeon 6975P-C).", "Our DFT code, r²SCAN DFPT permittivity and Born charges with their ground state (10 atoms, 45 k-points): 12 min on 4 vCPUs (Intel Xeon 6975P-C).", "Our DFT code, r²SCAN DFPT Γ-point phonons with their ground state (10 atoms, 45 k-points): 93 min on 4 vCPUs (AMD EPYC).", "pydefect, finite-size charge corrections, 11 runs: 2 to 3 s each on 4 vCPUs, summing to 26 s.", "Its runs, timed or not, include those on the perfect crystal, and the semilocal search for the defect's structures."]}}